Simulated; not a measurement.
{"formula": "Cu3(SeO3)2Br2", "space_group": "C2/m", "property": "altermagnetism and spin splitting", "method": {"name": "r²SCAN+U+rVV10 (U = 3 eV on Cu)", "program": "dft", "known_error": "Its classing of a given order agreed with a second analysis for all 137 antiferromagnets in our tests, so it is as sure as the calculated order and structure."}, "notes": ["These values belong to the calculated collinear order, which may well not be the real one, and another order would have others.", "The remaining notes are on the crystal's structure and ground state.", "In our tests on ten oxides and oxychlorides of divalent Cu, the gap in r²SCAN with a U missed measured ones by 0.4 eV on average, and was from 1.0 too narrow to 0.4 too wide.", "r²SCAN+U+rVV10 can choose the wrong magnetic order, or give one to a crystal that really has none."], "values": {"is_altermagnet": false, "largest_spin_moment_within_a_sphere_μB": 0.66}, "structure": {"cell": {"a": 9.034, "b": 6.192, "c": 7.944, "beta": 109.66}, "sites": [["Cu", "2a", 0, 0, 0], ["Cu", "4i", 0.409, 0, 0.1501], ["Se", "4i", 0.1634, 0, 0.7507], ["Br", "4i", 0.2847, 0, 0.3706], ["O", "4i", 0.3545, 0, 0.8727], ["O", "8j", 0.0876, 0.1912, 0.8636]], "relaxed_in": "r²SCAN+U+rVV10 (U = 3 eV on Cu)", "starting_structure": "a calculated one, made by putting other elements into a structure from the Materials Project or the Crystallography Open Database and relaxing it with the learned potential PET-OMat"}, "ground_state": {"method": "r²SCAN+U+rVV10", "program": "dft", "energy_above_hull_meV_per_atom": 8, "magnetic_order": "antiferromagnetic"}, "notes_on_the_results": {"notes": ["In the calculated order, spins are parallel out to 3.48 Å, and opposed in all of the Cu1–Cu2 pairs at 3.51 Å and in all of the Cu2–Cu2 pairs at 4.35 Å. An element's sites are numbered as they come in the structure. The real crystal's pattern can be another.", "It isn't an altermagnet, since a translation takes one spin's atoms to the other's, which makes the two spins' bands the same at every k-point. None of the orders that were searched is one."]}}